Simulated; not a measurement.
{"formula": "CoTi3Sn2(PO4)6", "space_group": "P1", "property": "refractive index and optical absorption", "method": {"name": "r²SCAN+U by independent particles, moved to HSE06's gap, without excitons, local fields, phonons or spin–orbit coupling", "program": "dft", "known_error": "We have no test on magnets, and in our tests on 54 other crystals with direct gaps over 1.2 eV, it missed the refractive index measured below the gap by 3% on average."}, "notes": ["In a magnet one shift for all transitions is crude, and those within an ion's own shell, which colour many such crystals, are missing.", "The onsets share the error of HSE06's gap. In our tests on 44 magnetic insulators of 3d metals, HSE06 missed the measured gap, mostly an edge of absorption, by 0.7 eV on average, and was usually too wide.", "Coordinates of k are in the reciprocal axes of the conventional cell.", "The remaining notes are on the crystal's structure and ground state.", "In our tests on oxides, the gap in r²SCAN with a U missed measured ones by 0.5 eV on average, and was about as often too wide as too narrow.", "r²SCAN+U can choose the wrong magnetic order, or give one to a crystal that really has none.", "With a U, an order of the d orbitals can distort a crystal far more than it really does."], "caution": "The crystal's structure or ground state is in some doubt; see the notes after the results.", "structure": {"cell": {"a": 8.331, "b": 8.35, "c": 9.147, "alpha": 90.12, "beta": 117.02, "gamma": 119.92}, "sites": [["Co", "1a", 0, 0, 0], ["Ti", "1a", 0.3698, 0.1873, 0.5601], ["Ti", "1a", 0.3878, 0.6968, 0.0866], ["Ti", "1a", 0.9749, 0.4896, 0.4669], ["Sn", "1a", 0.6467, 0.3259, 0.9766], ["Sn", "1a", 0.7324, 0.87, 0.6053], ["P", "1a", 0.1746, 0.7998, 0.2734], ["P", "1a", 0.1873, 0.8794, 0.7771], ["P", "1a", 0.4623, 0.5872, 0.778], ["P", "1a", 0.4705, 0.381, 0.2724], ["P", "1a", 0.8912, 0.0955, 0.2726], ["P", "1a", 0.8964, 0.3138, 0.7783], ["O", "1a", 0.008, 0.868, 0.7981], ["O", "1a", 0.0713, 0.49, 0.9358], ["O", "1a", 0.0808, 0.6154, 0.325], ["O", "1a", 0.0813, 0.7326, 0.6107], ["O", "1a", 0.0841, 0.1131, 0.44], ["O", "1a", 0.2559, 0.5283, 0.6113], ["O", "1a", 0.3215, 0.0827, 0.7585], ["O", "1a", 0.3228, 0.1963, 0.1279], ["O", "1a", 0.3231, 0.975, 0.4404], ["O", "1a", 0.3304, 0.8066, 0.2239], ["O", "1a", 0.3451, 0.8608, 0.9344], ["O", "1a", 0.4175, 0.532, 0.2257], ["O", "1a", 0.4417, 0.5855, 0.9348], ["O", "1a", 0.4587, 0.35, 0.4376], ["O", "1a", 0.5119, 0.4337, 0.7585], ["O", "1a", 0.6518, 0.7867, 0.8002], ["O", "1a", 0.6733, 0.2439, 0.7587], ["O", "1a", 0.6916, 0.8917, 0.223], ["O", "1a", 0.7073, 0.47, 0.3258], ["O", "1a", 0.8536, 0.2423, 0.325], ["O", "1a", 0.8778, 0.3552, 0.6121], ["O", "1a", 0.9291, 0.1466, 0.7991], ["O", "1a", 0.9392, 0.1348, 0.1322], ["O", "1a", 0.994, 0.8068, 0.1322]], "relaxed_in": "r²SCAN+U (U = 2.3 eV on Co and 1.4 eV on Ti)", "starting_structure": "a calculated one from the Materials Project"}, "values": {"refractive_index_at_long_wavelengths": 1.89, "electronic_permittivity": 3.56, "refractive_index_at_589_nm": 1.95, "refractive_index_at_589_nm_by_polarisation": {"at 17° from b": 1.93, "at 47° from a": 1.94, "perpendicular to the ab plane": 1.97}, "birefringence_at_long_wavelengths": 0.031, "birefringence_at_589_nm": 0.036, "abbe_number": 19, "onset_of_direct_absorption_at_1_per_μm_eV": 3.27, "onset_above_band_gap_eV": 0.04, "onset_of_direct_absorption_at_10_per_μm_eV": 4.1, "direct_absorption_at_589_nm_per_μm": 0, "efficiency_of_an_ideal_solar_cell_0.5_μm_thick_by_direct_absorption_percent": 1.9}, "ground_state": {"method": "r²SCAN+U", "program": "dft", "energy_above_hull_meV_per_atom": 5, "magnetic_order": "ferromagnetic", "kind_of_order_is_decided_in_this_method": false}, "notes_on_the_results": {"notes": ["Every transition is moved up by 0.82 eV, which makes the least direct gap 3.23 eV, as in HSE06. That is also its band gap.", "The transition across r²SCAN+U's least direct gap, at a point near k = (−0.2, 0.33, 0.4), is forbidden or nearly so: its Kane energy 2|p|²/m is under 0.01 eV. The first transition at that point whose mean Kane energy is 1 eV or more lies 2.86 eV higher.", "Some polarisation reaches 1 per μm at 3.23 eV, and each has done so by 3.55 eV. But they don't all reach it at once until 3.73 eV.", "Up to 10 eV, the mean ε₂, smoothed by 0.1 eV, has peaks of 3.0 at 5.2 eV, 3.4 at 6.5 eV, 3.0 at 8.4 eV and 2.9 at 8.8 eV.", "The remaining notes are on the crystal's structure and ground state.", "The crystal's structure is within 0.1 Å of space group R3.", "The crystal's relaxation began in space group R3 with 36 atoms in the primitive cell, and didn't keep that symmetry.", "The magnetic order is undecided, since the lowest states are too close to rank with confidence. The spins lie 8.3 Å or more apart and hardly couple, so they would be paramagnetic at all but the lowest temperatures."]}, "run_times": {"this_property": ["HSE06 single point with band energies (36 atoms, 3×3×3 k-mesh, bands at 10 k-points, spin-polarised): 4.2 min on 32 vCPUs (AMD EPYC).", "r²SCAN+U single point with independent-particle optics (36 atoms, 80 k-points, 40-point k-mesh for the optics, 252 bands, k·p interpolation between the k-points, spin-polarised): 3.4 min on 16 vCPUs (AMD EPYC).", "r²SCAN+U single point with independent-particle optics (36 atoms, 80 k-points, 1 k-point for the optics, 70 empty bands, spin-polarised): 6.1 min on 16 vCPUs (AMD EPYC).", "Together these used 4.8 vCPU-hours."]}}